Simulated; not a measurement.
{"formula": "Ni3Pt", "space_group": "Pmmn", "property": "orbital make-up of the electronic states", "method": {"name": "r²SCAN, with Löwdin's projections of the states", "program": "our DFT code", "known_error": "In our tests on 61 crystals, our DFT code and VASP agreed within 0.05 eV on a centre and 1 point on a share nine times in ten, but another choice of orbitals often changes a share by 10 to 60% of itself, and typically moves a centre by 0.1 eV, or by 0.3 for an early metal's d and 0.7 for a metal's p."}, "notes": ["Our DFT code projects the states on free atoms' orbitals, made orthogonal by Löwdin's method, and our own script averages over energy, so counts and shares are approximate.", "A shell's centre is the mean energy of the middle 80% of its filled states, over all its element's atoms, and its marks are the means around their 10% and 90% points. Its count includes its share of the bonds, so a formally empty shell has one too.", "Energies are from the Fermi level, and states are counted down to −12 eV. A shell may have gaps between its marks, so its centre is a mean and needn't be a level. Weight in a distant band can pull a mark far out, and the centre too.", "Densities of states are of both spins, and are converged to about 5%, except beside narrow peaks and in dips. Those at the Fermi level are averaged over about 0.1 eV, so beside a steep edge they take in its tail.", "The rest of the states lies in shells that aren't named, such as most elements' outer s, or in no orbital, as between the atoms. Most metals' empty p shells aren't projected on, so their neighbours' counts and shares take in part of that weight.", "These states are calculated without spin–orbit coupling, which would split Pt 5d.", "The remaining notes are on the crystal's structure and ground state.", "r²SCAN can give a metal moments that are too large, or that the real one lacks, and can choose the wrong order."], "structure": {"origin_choice": 2, "cell": {"a": 4.186, "b": 5.132, "c": 4.428}, "sites": [["Ni", "2a", 0.25, 0.25, 0.1832], ["Ni", "4e", 0.25, 0.0003, 0.6683], ["Pt", "2b", 0.25, 0.75, 0.1645]], "relaxed_in": "r²SCAN", "starting_structure": "a calculated one from the Alexandria database"}, "values": {"filled_shells": {"Ni 3d": {"electrons_per_atom": 8.8, "centre_eV": -2.17, "lower_mark_eV": -4.5, "upper_mark_eV": -0.6}, "Pt 5d": {"electrons_per_atom": 9.0, "centre_eV": -4.05, "lower_mark_eV": -5.8, "upper_mark_eV": -1.1}}, "states_at_the_fermi_level_per_eV_per_atom": 1.18, "mean_states_per_eV_per_atom_in_ranges_from_the_fermi_level": {"−1.5 to 0 eV": 1.78, "−0.3 to 0 eV": 1.3, "0 to 0.3 eV": 1.15, "0 to 1.5 eV": 0.67}, "shares_at_the_fermi_level_percent": {"Ni 3d": 82, "Pt 5d": 10, "the rest": 8}, "states_at_the_fermi_level_per_eV_per_atom_of_its_element": {"Ni 3d": 1.29, "Pt 5d": 0.49}}, "ground_state": {"method": "r²SCAN", "program": "our DFT code", "energy_above_hull_meV_per_atom": 39, "magnetic_order": "ferromagnetic"}, "notes_on_the_results": {"notes": ["Within 1.5 eV of the Fermi level the density of states, per eV and atom and averaged over about 0.1 eV, is highest (2.68) at −1.05 eV. Within 1.5 eV of the Fermi level it is lowest (0.28) at the upper end of that range.", "The remaining notes are on the crystal's structure and ground state.", "The crystal lies 39 meV per atom above another structure of this formula, one from the Materials Project in space group Pm-3m."]}, "run_times": {"this_property": ["Our DFT code, r²SCAN single point with density of states (8 atoms, 504 k-points, 3,120-point k-mesh for the density of states, spin-polarised): 45 s on 16 vCPUs (AMD EPYC)."]}}